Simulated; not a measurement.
{"formula": "Ag3SF6", "space_group": "Cmc2_1", "property": "optical response and colour of a metal", "method": {"name": "r²SCAN+rVV10", "program": "dft", "known_error": "In our tests on 21 metals, its reflectance near 633 nm missed the measured one by 4 percentage points in the median, but by 19 to 28 in copper, TiN and AuAl₂, and in an earlier test by 38 in VN."}, "notes": ["The spectrum is that of independent particles, without local fields or spin–orbit coupling. The free electrons' damping isn't calculated, but taken as 0.1 eV. The transitions between bands are smeared by 0.1 eV, and their lifetimes, which would smooth peaks and dips, are left out.", "A reflectance is a flat surface's at normal incidence, and the colour is that of its mirror reflection in daylight. They and ε are means over polarisations. The film is free-standing and has that mean ε, and the sunlight is AM1.5G. The sphere is far smaller than the wavelength, and a value for a range is a mean over photon energy. The dip is the lowest clear local minimum from 390 to 750 nm, and its place is only rough.", "The lowest plasmon is taken as the first energy at which ε₁ rises through zero with an ε₂ under 2, or under 5 if that zero is sharp. The strongest peak of energy loss can lie far higher.", "The remaining notes are on the crystal's structure and ground state.", "r²SCAN+rVV10 puts Cu's and Ag's filled d levels too high, so such a compound's gap is typically 1 to 2 eV too narrow, and can close."], "structure": {"cell": {"a": 8.287, "b": 16.751, "c": 4.164}, "sites": [["Ag", "4a", 0, 0.0611, 0], ["Ag", "8b", 0.2245, 0.0601, 0.4992], ["S", "4a", 0, 0.3066, 0.6882], ["F", "4a", 0, 0.2176, 0.5127], ["F", "4a", 0, 0.4003, 0.9349], ["F", "8b", 0.1384, 0.2782, 0.9155], ["F", "8b", 0.2466, 0.3752, 0.488]], "relaxed_in": "r²SCAN+rVV10", "starting_structure": "a calculated one from the Alexandria database"}, "values": {"unscreened_plasma_energy_of_free_electrons_eV": 1.81, "least_unscreened_plasma_energy_over_polarisations_eV": 0.03, "polarisation_of_plasmon_and_onset": "along c", "lowest_plasmon_eV": 1.62, "interband_onset_eV": 3.84, "width_of_clear_window_above_plasmon_eV": 2.21, "reflectance_percent": {"450 nm": 21, "550 nm": 17, "633 nm": 14, "650 nm": 13}, "permittivity_at_633_nm": {"ε1": 5.4, "ε2": 0.17}, "dip_in_reflectance": {"wavelength_nm": 390, "reflectance_percent": 11}, "interband_ε2": {"0.5 eV": 0.0, "0.75 eV": 0.0, "1 eV": 0.0, "1.25 eV": 0.0, "1.5 eV": 0.0, "2 eV": 0.36, "3 eV": 1.3, "5 eV": 2.1}, "colour_CIELAB": {"L*": 48, "a*": 2, "b*": -7, "C*": 7}, "sunlight_absorbed_by_an_opaque_piece_percent": 75, "daylight_through_a_10_nm_film_percent": 76, "width_of_hyperbolic_range_eV": 1.27, "absorption_of_a_small_sphere_in_water_um2_per_um3": {"400 to 700 nm": 8.5, "700 to 1350 nm": 12}, "mean_interband_ε2_from_800_to_2500_nm": 0.0}, "ground_state": {"method": "r²SCAN+rVV10", "program": "dft", "energy_above_hull_meV_per_atom": 135, "magnetic_order": "none"}, "notes_on_the_results": {"notes": ["The free electrons' plasma energy is 1.81 eV (0.1 along a, 0.0 along b and 3.1 along c). The plasmon is given for light polarised along c, where the crystal conducts best. With the transitions between bands, the lowest plasmon lies at 1.62 eV, where that polarisation's ε₁ rises through zero and ε₂, with the free electrons' part, is 0.23. By axis, the lowest plasmons are: 3.03 eV along a, none under 8 eV along b and 1.62 eV along c.", "Up to 8 eV, the mean ε₂ of the transitions between bands has local peaks of 4.0 at 2.8 eV, 3.4 at 3.5 eV and 2.5 at 5.7 eV. For light polarised along c, the ε₂ of the transitions between bands first reaches 1 at 3.84 eV. It stays under 1 from the plasmon up to 3.84 eV, which is a clear window of 2.21 eV.", "At 633 nm, by axis, ε is 9.7 + 0.27i along a, 4.8 + 0.01i along b and 1.5 + 0.23i along c. Depending on the polarisation, it reflects 26% along a, 14% along b and 1% along c, a contrast of 25 points.", "Between 0.5 and 5 eV, a small sphere of it in water absorbs with its most prominent peak at 1.17 eV, where its cross-section for each volume is 69 μm² per μm³ and ε is −3.5 + 0.61i for the polarisation that absorbs most. The sphere's plasmon needs ε₁ near −3.5 and a small ε₂.", "From 0.3 eV, the lowest energy that is looked at, to 1.57 eV the crystal is hyperbolic: ε₁ is negative for one polarisation and positive for another, and in both larger in size than ε₂. The loss matters least at 0.96 eV, where ε is 5.5 + 0.00i along a, 4.3 + 0.01i along b and −7.0 + 1.1i along c. Its upper end is set by the negative ε₁, and just beyond it ε is −0.22 + 0.25i along c.", "r²SCAN+rVV10 puts the filled d bands of Ag too high, so any transitions from them begin too low, in a true metal by some tenths of an eV. Local fields would change ε most for light polarised perpendicular to its layers. Its free electrons move almost only along one direction. Such a metal often opens a gap by a Peierls distortion, which needs a larger cell or less symmetry than the relaxation allows."]}, "run_times": {"this_property": ["r²SCAN+rVV10 single point with independent-particle optics (20 atoms, 224 k-points, 112-point k-mesh for the optics, 195 bands, k·p interpolation between the k-points): 58 s on 16 vCPUs (AMD EPYC)."]}}